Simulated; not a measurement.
{"formula": "Bi2HfS5", "space_group": "Cmcm", "property": "spin–orbit splittings at the band edges", "method": {"name": "r²SCAN with spin–orbit coupling", "program": "dft", "known_error": "In our tests on 11 semiconductors with no atom heavier than tellurium, r²SCAN's split-off energies were typically 5% under the measured ones (in Carrier and Wei, arXiv:cond-mat/0403409), while its gaps are usually too narrow, and its spin splittings have had only one test against measurement (Sakano et al., arXiv:1205.3005)."}, "notes": ["The bands, and so the gap, were made self-consistent with spin–orbit coupling, with no atom moved.", "The crystal has an inversion, which with time reversal keeps every level twofold, so no band's spins are split.", "Coordinates of k are in the reciprocal axes of the conventional cell.", "The remaining notes are on the crystal's structure and ground state.", "Without spin–orbit coupling, the gap in r²SCAN+rVV10 of a compound of Pb, Bi or Po can be far wider than the real one, as it is in PbTe and Bi₂Te₃.", "With spin–orbit coupling a gap in r²SCAN+rVV10 is usually too narrow, so it needn't be nearer the real one than the gap without."], "structure": {"cell": {"a": 5.279, "b": 13.301, "c": 12.758}, "sites": [["Bi", "8f", 0, 0.1443, 0.0615], ["Hf", "4c", 0, 0.8053, 0.25], ["S", "4c", 0, 0.2737, 0.25], ["S", "8f", 0, 0.0532, 0.6231], ["S", "8f", 0, 0.3085, 0.5883]], "relaxed_in": "r²SCAN+rVV10", "starting_structure": "a calculated one from the Alexandria database"}, "values": {"r²SCAN_gap_without_the_coupling_eV": 1.71, "r²SCAN_gap_with_the_coupling_eV": 1.14, "valence_top_at": "near k = (0.54, 0.23, 0)", "conduction_bottom_at": "near k = (0.57, 0, 0.5)", "valence_spin_splitting_meV": 0, "valence_spin_splitting_coefficient_α_eV_Å": 0, "conduction_spin_splitting_meV": 0, "conduction_spin_splitting_coefficient_α_eV_Å": 0}, "ground_state": {"method": "r²SCAN+rVV10", "program": "dft", "energy_above_hull_meV_per_atom": 134, "magnetic_order": "none"}, "notes_on_the_results": {"notes": ["Without the coupling, neither edge is a threefold level that lies clear of the other bands, so no split-off energy is given."]}, "run_times": {"this_property": ["r²SCAN single point, 2 runs (16 atoms): 12 s (24 k-points) and 18 s (80 k-points) on 4 vCPUs (AMD EPYC).", "r²SCAN single point with band energies (16 atoms, 24 k-points, bands at 50 k-points): 10 s on 16 vCPUs (AMD EPYC).", "r²SCAN single point with band energies, 3 runs (16 atoms, 24 k-points): from 15 s (bands at 7 k-points) to 23 s (bands at 22 k-points) on 4 vCPUs (AMD EPYC), summing to 60 s.", "r²SCAN+SOC single point with band energies (16 atoms, 24 k-points, with a search for the band edges over many further k-points): 18 s on 16 vCPUs (AMD EPYC).", "Together these used 13 vCPU-minutes."]}}